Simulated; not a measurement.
{"step": "MoBr* + H* → Mo* + HBr*", "face": "Mo₅Si₃(110)", "about": "Part of a network of reactions for the thermal atomic layer deposition of Mo5Si3 on itself. The slab was cut from the crystal at rev-vdW-DF2's lattice (a = 9.661, c = 4.905 Å), and is 6.8 Å thick, with its lowest 39% of atoms held and Si outermost. In rev-vdW-DF2 it had the lowest surface energy of 18 endings of 3 low-index faces that aren't polar, each in its smallest cell, at chemical potentials midway between those of the film's equilibria with its two neighbouring solids. In rev-vdW-DF2's tests of this slab with Cl, CO and an adatom, a finer k-mesh than the energies' moved an energy of adsorption by up to 0.01 eV (0.7%), a wider cell (where the site was the same) by 0.010 eV (0.5%), and more held layers by 0.11 eV (5.8%), where the percentages are of those energies' mean size.", "method": "Plane-wave PAW DFT in our DFT code. rev-vdW-DF2 made the structures and vibrations, from starts that learned potentials proposed, and r²SCAN+rVV10, optB88-vdW and RPBE are single points on those structures. optB88-vdW is close kin to rev-vdW-DF2, so their agreement shows little, and RPBE has no dispersion, so it binds large fragments too weakly. A star marks what is adsorbed. Each fragment is alone in its cell on a clean face, where a film that grows is crowded and rough. Energies are electronic, with no zero-point energy unless they say so. The slab is Mo30Si24, with its lowest 21 atoms held, in a cell of 1.01 nm² by 22.5 Å, with a dipole correction. Its k-mesh is 2×2 shifted for structures and 3×3 for energies, which are extrapolated from a Gaussian smearing of 0.2 eV. Each energy had a search for lower electronic states. rev-vdW-DF2's also tested for a magnet, and the other methods have spin only where it found one. Wavenumbers are with the slab held still, so by the reduced mass the stretch of a bond to one of its atoms is too low, by up to about half where that atom is much the lighter. Reactants and products are each at their lowest found, and apart, from runs that aren't among those timed here. Atoms count as bonded within 1.22 times the sum of their covalent radii plus 0.1 Å, and hollows of different stacking aren't told apart.", "search": "The learned potential PET-MAD began 18 scans and 40 guesses with the bonds half made, and refined the lowest, which it also tried at 24 other places. Another learned potential climbed from 32 copies of the lowest tops. DFT tried 3 of the lowest paths, and a lower one may exist. Moves between sites and conformers are taken to be faster than the step. One calculator jumped between all these structures, which is the likely cause of any warning on its trajectory's energy.", "known_errors": ["Against 15 barriers of small molecules on Ru, Rh, Ir and NiAl, derived from measurements (three are those of functionals that match molecular beams, one of them RPBE), the mean absolute error was 0.41 eV (46% of the mean size) in rev-vdW-DF2, 0.50 (55%) in r²SCAN+rVV10, 0.35 (39%) in optB88-vdW and 0.16 (18%) in RPBE. On average rev-vdW-DF2 put the 7 from the gas 0.56 eV (77%) too low, the 5 splittings on the surface 0.29 eV (31%) too low and the 3 recombinations 0.28 eV (22%) too high. In rev-vdW-DF2, 29 differences between them of over 0.2 eV (0.87 on average) were 58% off, and 86% had the right sign. So rev-vdW-DF2 missed our pass mark (0.2 eV and 25%, with differences under 50% off and 85% right in sign). RPBE met it. Trends between faces are barely tested. No measured case had a halogen, a precursor or a large ligand, or was on Mo or a silicide.", "In all 26 whole reactions that were checked against tabulated enthalpies (of metal halides, carbonyls and RuO₄), all four methods put the way from the gaseous precursor to the film too far uphill, by a mean 1.6 to 1.9 eV a molecule (47% to 57% of the mean size). Their spread doesn't show this error, and how it's shared among the steps is unknown.", "A random 162 steps were searched again on PET-MAD alone, about three times as hard and from another seed. In rev-vdW-DF2 its top was over 0.1 eV lower (about 14% of a typical barrier) in 24, and that much higher in 11. Only 10 of the lower ones were converged saddles that lead to the products, and those were at most 0.5 eV lower.", "As a test of the program alone, VASP made r²SCAN+rVV10 single points on the same structures for 1099 steps of smaller fragments without spin. Its barriers differed from our DFT code's by a mean 0.004 eV (0.6% of their mean size), and by at most 0.03."], "outcome": "The top is a saddle that was converged on DFT's forces, with a negative curvature along its mode. DFT relaxations from its two sides gave the structures before and after it. Those could stop at 0.05 eV/Å, so either may be a shelf and no true minimum. The saddle's mode hardly changes the reacting Mo–Br or Br–H distance, so it's mainly another motion, such as a turn, a slide or an approach to the slab.", "top_above_the_reactants_eV": {"rev-vdW-DF2": 2.58, "r²SCAN+rVV10": 2.78, "optB88-vdW": 2.55, "RPBE": 2.2, "range": "0.58 eV, 23% of their mean size (0.23 eV without RPBE)"}, "reaction_energy_eV": {"rev-vdW-DF2": 2.54, "r²SCAN+rVV10": 2.75, "optB88-vdW": 2.51, "RPBE": 2.26, "range": "0.49 eV, 19% of their mean size (0.24 eV without RPBE)", "signs": "agree"}, "rates": {"about": "By transition-state theory, at kT/h over the highest in free energy of the top and the two sides, with no tunnelling, diffusion or count of equivalent paths. Where two fragments meet, a constant is per site, and is to be multiplied by both coverages. The adsorbate's atoms vibrate harmonically on a rigid slab, with imaginary modes and those under 50 cm⁻¹ raised to that, which understates the entropy of what is loosely bound.", "°C": [200, 300, 400], "forward": {"rev-vdW-DF2_zero_point_change_to_the_top_eV": -0.04, "rev-vdW-DF2_prefactor_over_the_top_at_300_°C_per_s": "1.7e+14", "log10_rate_constant_per_s": {"rev-vdW-DF2": [-12.9, -8.1, -4.7], "r²SCAN+rVV10": [-15.0, -9.8, -6.1], "optB88-vdW": [-12.5, -7.8, -4.4], "RPBE": [-9.3, -5.0, -2.0], "range": [5.7, 4.8, 4.1], "range_without_RPBE": [2.5, 2.0, 1.7]}}, "backward": {"rev-vdW-DF2_zero_point_change_to_the_top_eV": 0.02, "rev-vdW-DF2_prefactor_over_the_top_at_300_°C_per_s": "1.0e+13", "log10_rate_constant_per_s": {"rev-vdW-DF2": [12.3, 12.5, 12.6], "r²SCAN+rVV10": [12.5, 12.6, 12.7], "optB88-vdW": [12.4, 12.5, 12.6], "RPBE": [13.0, 13.1, 13.1], "range": [0.7, 0.6, 0.5], "range_without_RPBE": [0.2, 0.1, 0.1]}}}, "in_rev-vdW-DF2": {"apart": {"MoBr*": "Mo to 3 Mo and 3 Si; Br to 2 Mo", "H*": "H to 2 Mo", "Mo*": "Mo to 3 Mo and 3 Si", "HBr*": "no bond to the slab"}, "along_the_path": {"before": {"eV_against_the_top_on_the_structures_mesh": -2.65, "parting_Mo1–Br2_Å": 2.41, "forming_Br2–H3_Å": 3.68, "bonded": "Mo to 3 Mo and 3 Si; H to 2 Mo"}, "top": {"eV_against_the_top_on_the_structures_mesh": 0.0, "parting_Mo1–Br2_Å": 5.77, "forming_Br2–H3_Å": 1.46, "bonded": "Mo to 3 Mo and 3 Si"}, "after": {"eV_against_the_top_on_the_structures_mesh": -0.08, "parting_Mo1–Br2_Å": 5.48, "forming_Br2–H3_Å": 1.53, "bonded": "Mo to 3 Mo and 3 Si"}}, "at_the_top": {"bonds_to_the_slab_Å": {"Mo1–Si(s)": [2.36, 2.4, 2.41], "Mo1–Mo(s)": [2.85, 2.96, 3.0]}, "own_bonds_Å": {"Br2–H3": 1.46}, "bader_charge_e": -0.03, "bader_charges_e": {"Mo1": 0.04, "Br2": -0.19, "H3": 0.11}, "work_function_eV": {"clean": 4.92, "with_it": 4.79}, "d_band_centre_of_the_bonded_atoms_when_clean_eV": -0.35, "largest_move_of_a_slab_atom_Å": 0.15, "wavenumbers_cm-1": "170i 11 16 42 114 182 206 240 2231", "structure_Å": "Mo1 0.00 0.00 0.69; Br2 -4.99 -1.78 2.99; H3 -5.18 -2.05 1.57; Mo(s) -0.58 -0.66 -2.02; Si(s) 1.14 1.19 -1.00; Mo(s) -1.63 1.82 -0.98; Mo(s) 1.97 -1.52 -0.99; Si(s) -2.25 -0.61 0.09; Si(s) -0.41 -2.30 0.09"}}, "notes": ["In RPBE the top lies below the reactants or the products, so the barrier is only the rise to the higher of those."], "run_times": ["a search for a fragment's poses with the learned potential PET-MAD (56 atoms): 127 s on 16 vCPUs (Intel Xeon).", "a search for a step's saddles with the learned potential PET-MAD (57 atoms): 1,549 s on 16 vCPUs (Intel Xeon).", "rev-vdW-DF2 search for a saddle and its ends in our DFT code, with the learned potential PET-MAD choosing the steps, 2 runs (57 atoms): 939 to 1,183 s each on 16 vCPUs (AMD EPYC).", "rev-vdW-DF2 relaxation of a slab in our DFT code (54 atoms): 20 s on 16 vCPUs (AMD EPYC).", "rev-vdW-DF2 single point on a slab in our DFT code, with a search for lower electronic states, 3 runs (54 to 57 atoms): 14 to 482 s each on 16 vCPUs (AMD EPYC, Intel Xeon).", "r²SCAN+rVV10 single point on a slab in our DFT code, with a search for lower electronic states, 2 runs (54 to 57 atoms): 101 to 105 s each on 16 vCPUs (AMD EPYC, Intel Xeon).", "optB88-vdW single point on a slab in our DFT code, with a search for lower electronic states, 2 runs (54 to 57 atoms): 19 to 100 s each on 16 vCPUs (AMD EPYC, Intel Xeon).", "RPBE single point on a slab in our DFT code, with a search for lower electronic states, 2 runs (54 to 57 atoms): 16 to 25 s each on 16 vCPUs (AMD EPYC).", "searches for saddles and their ends with a learned potential, and not DFT (57 atoms): 26 s on one shared H100.", "rev-vdW-DF2 force constants of an adsorbate by finite differences in our DFT code (57 atoms): 154 s on 16 vCPUs (Intel Xeon)."]}